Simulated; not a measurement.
{"step": "O–H → H on another O, sought towards the channel's middle, in a cell of charge +1", "site": "one of the stack's own O atoms", "place": "3.4 Å into the amorphous Al₂O₃ from interface 1, β-Ga₂O₃(-201) under amorphous Al₂O₃", "stack": "amorphous Al₂O₃ on β-Ga₂O₃(-201)", "series": ["a proton's hop in amorphous Al₂O₃, towards the channel's middle, in a stack of amorphous Al₂O₃ on β-Ga₂O₃(-201), by its depth at interface 1, β-Ga₂O₃(-201) under amorphous Al₂O₃"], "model": "The clean cell has 270 atoms and is 10.6 × 10.6 Å in the plane. It repeats 14 Å of β-Ga₂O₃ and 11 Å of amorphous Al₂O₃, with no vacuum. The periodic stack has 14 Å of β-Ga₂O₃(-201), at its own lattice, and 11 Å of amorphous Al₂O₃, with two abrupt interfaces and no hydrogen. The glass was melted and quenched between the crystal's faces, with springs to keep the crystal whole, on the learned potential NEP89, and then annealed on the learned potential PET-MAD, while a restraint kept the layers from polarising along the normal. This one was chosen from 8 that r²SCAN relaxed, by their energies, gaps, built-in fields and odd coordinations. r²SCAN aged it by keeping whichever of 350 local disturbances lowered it, and relaxed its atoms and its period. It keeps a mean in-plane tension of 4 GPa, the interfaces' own included. It is one model of many possible local structures. The Al₂O₃ has partly ordered, following the crystal, with its O in five planes, so it is no true glass, though its band edges are taken as the glass's.", "method": "Plane-wave PAW DFT in our DFT code, with waves that fade out about a cutoff of 510 eV and end at 561, the one k-point (¼, ¼, ¼) and 0.01 eV of Gaussian smearing. A model of springs sketched routes for this step, with its possible partners and the sides from which they meet. A learned potential followed those, and proposed 3 routes. The meta-GGA r²SCAN took a single point at each one's top, and relaxed the ends of each, with all atoms free in a fixed lattice. It ran a climbing-image nudged elastic band of five inner images on 1 of them. The screened hybrid HSE06 then relaxed that route's ends and band again. The values in the double range-separated hybrid HISS are single points on HSE06's structures. A charge's periodic images are removed by this study's own solution of Komsa and Pasquarello's model for layered dielectrics. A band edge is the bulk's in the same functional, lined up by the potential in its layer. Every functional's start, top and end were solved with a search for lower electronic states. This is one step at one site of one model, and another mechanism can be lower. The energies have no vibrations, tunnelling or temperature.", "known_errors": "Against 10 measured activation energies of H₂'s reaction with dangling bonds and of the H's loss, with zero-point terms, HSE06 was 0.35 eV off on average (16% of their size). That missed our marks, but beat predicting no change between like cases. The others' mean misses were: HISS 0.36 eV (17%), r²SCAN 0.39 eV (18%). At the Si and Ge of a channel, its barriers counted from H₂ in the gas were on average 0.33 eV too low (21%), and its energies to free an H atom 0.48 eV too high (18%). Some of the measured barriers count from H₂ dissolved in the oxide, which could move that first error by 0.1 eV (6%) either way. Those are all in Si, SiGe, SiC or SiO₂, and no other material's, passivant's or step's energy was checked. In 162 cases drawn at random, a wider search from another seed found a top over 0.1 eV lower in r²SCAN for 11, by up to 1.05 eV (65% of its barrier). In 124 cases, VASP's r²SCAN barrier on the same structures differed by 0.01 eV on average (0.9%).", "notes": ["In r²SCAN another route's start, with the reactants placed otherwise, lies 0.42 eV under this one's, so the barrier from there is that much higher.", "The two paths differ in whether Al181–O253 changes, so some of the functionals' spread may come from that."], "conventions": "The reaction energy is the end's less the start's. Each is this route's own local minimum, with the reactants or the products side by side, and their lowest form can lie well under it. Atoms keep their numbers in the clean stack, but for added ones and the site's own H, which follow those, and z runs across the layers. Each near atom is given in one periodic image, so a bond may cross the cell's edge. An IAO charge is an atom's charge in our DFT code's intrinsic atomic orbitals. This thin cell's gap is wider than the bulk's, so it can hold a carrier on atoms that it would leave in a thick layer.", "bonds_in_HSE06": {"broken": ["Al163–O202", "Al181–O253", "O231–H271"], "formed": ["O253–H271"]}, "barrier_eV": {"HSE06": 0.24, "HISS": 0.29, "r²SCAN": 0.23}, "reverse_barrier_eV": {"HSE06": 0.07, "HISS": 0.12, "r²SCAN": 0.05}, "reaction_energy_eV": {"HSE06": 0.17, "HISS": 0.17, "r²SCAN": 0.18}, "agreement_of_the_functionals": {"spread_of_the_barrier": "0.06 eV, or 25% of HSE06's barrier", "all_give_the_reaction_energy_one_sign": true}, "paths": {"HSE06": {"distance_along_it_angstrom": [0.0, 0.2, 0.38, 0.56, 0.75, 0.96, 1.18], "uncorrected_energy_eV": [0.0, 0.01, 0.05, 0.15, 0.24, 0.19, 0.17], "lengths_angstrom": {"Al163–O202": [2.25, 2.36, 2.46, 2.52, 2.55, 2.59, 2.64], "Al181–O253": [2.03, 2.05, 2.1, 2.18, 2.24, 2.3, 2.35], "O231–H271": [0.99, 1.0, 1.02, 1.08, 1.27, 1.5, 1.64], "O253–H271": [1.72, 1.67, 1.56, 1.39, 1.18, 1.05, 1.01]}}, "r²SCAN": {"distance_along_it_angstrom": [0.0, 0.16, 0.36, 0.57, 0.74, 0.93, 1.13], "uncorrected_energy_eV": [0.0, 0.01, 0.05, 0.16, 0.23, 0.2, 0.18], "lengths_angstrom": {"Al163–O202": [2.24, 2.32, 2.45, 2.52, 2.55, 2.59, 2.64], "O231–H271": [1.0, 1.01, 1.03, 1.11, 1.29, 1.49, 1.63], "O253–H271": [1.72, 1.67, 1.57, 1.37, 1.18, 1.06, 1.02]}}}, "hydrogen's_vibrations_in_r²SCAN": {"moving_atoms_with_all_others_held": ["H271"], "harmonic_modes_per_cm": {"start": [999, 1225, 3001], "top": [340, 1414, 1498], "end": [1177, 1259, 2623]}, "note": "The top's unstable mode needs atoms that are held here, so it isn't among these, and the top's zero-point term keeps a mode too many.", "zero_point_energy_to_add_eV": {"barrier": {"H": -0.122, "D": -0.087}, "reverse_barrier": {"H": -0.112, "D": -0.079}, "reaction_energy": {"H": -0.01, "D": -0.007}}}, "rates": {"about": "Estimates as (kT/h) exp(−barrier/kT), with any zero-point term above, and with no entropy or tunnelling. They are for atoms that already lie as at that end, so the supply of a reactant isn't in them. A barrier under 0.15 eV has none, nor has a path with no top between its ends, or an end that is held or that lies over a dip. The isotope ratio is from the harmonic partition functions of the modes above. An error of 0.1 eV is a factor of 18 at 125 °C, and of 6 at 400 °C.", "forward at 125 °C": {"log10_per_second": {"HISS": 10.8}, "rate_over_that_with_D_for_every_moving_H": 2.4}, "forward at 400 °C": {"log10_per_second": {"HISS": 11.9}, "rate_over_that_with_D_for_every_moving_H": 1.6}}, "electrons_in_HSE06": {"gap of β-Ga₂O₃, eV": 4.19, "start": {"iao_charges": {"H271": 0.38, "O231": -0.74, "O253": -0.86}}, "top": {"iao_charges": {"H271": 0.37, "O231": -0.82, "O253": -0.78}}, "end": {"iao_charges": {"H271": 0.38, "O231": -0.87, "O253": -0.73}}}, "ends_in_HSE06": {"start": [{"atom": "H271", "bonds_angstrom": {"O231": 0.992}}, {"atom": "O231", "bonds_angstrom": {"H271": 0.992, "Al163": 1.84, "Al165": 1.848}, "bond_angles_degrees": [96.8, 107.0, 124.2]}, {"atom": "O253", "bonds_angstrom": {"Al161": 1.817, "Al153": 1.838, "Al181": 2.025}, "bond_angles_degrees": [116.6, 120.9, 121.6]}], "end": [{"atom": "H271", "bonds_angstrom": {"O253": 1.011}}, {"atom": "O231", "bonds_angstrom": {"Al163": 1.768, "Al165": 1.791, "Al162": 2.046}, "bond_angles_degrees": [97.8, 117.7, 143.4]}, {"atom": "O253", "bonds_angstrom": {"H271": 1.011, "Al161": 1.862, "Al153": 1.895}, "bond_angles_degrees": [98.1, 99.2, 121.1]}]}, "near_atoms_in_HSE06_angstrom": {"start": {"H271": [-0.08, 0.18, 0.36], "O253": [0.57, -0.58, -1.04], "O231": [-0.61, 0.71, 1.0], "Al165": [-1.47, 1.77, -0.25], "Al161": [1.21, 1.0, -1.65], "Al153": [-1.08, -1.1, -1.65], "O221": [0.11, 2.23, -0.96], "O211": [0.05, -2.32, 0.88], "O201": [-2.24, 0.1, -0.9], "Al162": [-0.92, -1.36, 2.05], "Al163": [0.56, 1.36, 2.27], "Al181": [1.73, -1.87, 0.01], "O250": [2.55, -0.39, 1.0], "O270": [0.5, -0.42, 2.81], "O262": [-2.69, -0.95, 1.55], "O246": [1.42, 2.7, 1.48], "O232": [-1.26, 3.36, 1.06], "O125": [1.18, 0.87, -3.44], "O121": [-1.01, -1.21, -3.44], "O260": [-0.46, 2.12, 3.48], "O144": [1.76, -1.93, -3.3], "O202": [2.55, 1.17, 3.3]}, "top, those over 0.1 Å from the start": {"H271": [0.0, 0.0, 0.0], "O253": [0.44, -0.47, -0.98], "O231": [-0.64, 0.59, 0.92], "Al153": [-1.18, -1.09, -1.69], "Al162": [-0.92, -1.27, 1.96], "Al163": [0.42, 1.34, 2.16], "O202": [2.67, 1.16, 3.33]}, "end, those over 0.1 Å from the start": {"H271": [0.09, -0.14, -0.16], "O253": [0.42, -0.47, -1.06], "O231": [-0.77, 0.61, 1.01], "Al165": [-1.51, 1.67, -0.23], "Al161": [1.18, 1.11, -1.7], "Al153": [-1.23, -1.11, -1.73], "O201": [-2.34, 0.07, -0.97], "Al162": [-0.94, -1.21, 1.92], "Al163": [0.35, 1.35, 2.16], "Al181": [1.81, -1.96, 0.11], "O262": [-2.79, -0.97, 1.49], "O202": [2.71, 1.16, 3.34]}}, "run_times": ["r²SCAN relaxation in our DFT code (270 atoms): 60 s on 16 vCPUs (AMD EPYC).", "r²SCAN single point with a search for lower states in our DFT code, 4 runs (270 to 271 atoms): 108 to 222 s each on 16 vCPUs (AMD EPYC, Intel Xeon).", "sketches of the reaction's routes from a model of springs: 4 s on 2 vCPUs (AMD EPYC).", "searches for saddles and their ends with a learned potential, and not DFT (271 atoms): 21 s on one shared H100.", "r²SCAN single point in our DFT code, 3 runs (271 atoms): 52 to 69 s each on 16 vCPUs (Intel Xeon).", "r²SCAN relaxation of a reaction's end in our DFT code, 6 runs (271 atoms): 60 to 106 s each on 16 vCPUs (AMD EPYC, Intel Xeon).", "r²SCAN elastic band in our DFT code (271 atoms): 539 s on 16 vCPUs (Intel Xeon).", "HSE06 relaxation in our DFT code (270 atoms): 278 s on 16 vCPUs (AMD EPYC).", "HSE06 single point with a search for lower states in our DFT code (270 atoms): 558 s on 32 vCPUs (AMD EPYC).", "HSE06 relaxation of a reaction's end in our DFT code, 2 runs (271 atoms): 12 s each on one H200.", "HSE06 elastic band in our DFT code (271 atoms): 60 s on one H200.", "HSE06 single point with a search for lower states in our DFT code, 3 runs (271 atoms): 33 s each on one H200.", "HISS single point with a search for lower states in our DFT code, 3 runs (271 atoms): 47 to 48 s each on one H200.", "HISS single point with a search for lower states in our DFT code (270 atoms): 734 s on 32 vCPUs (AMD EPYC).", "r²SCAN displacements of hydrogen in our DFT code, 3 runs (271 atoms): 144 to 292 s each on 16 vCPUs (AMD EPYC, Intel Xeon)."]}